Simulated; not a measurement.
{"formula": "Ba2IrTaO6", "space_group": "Fm-3m", "property": "phonon spectrum", "method": {"name": "harmonic phonons by finite displacements in r²SCAN", "program": "The DFT code for the forces and phonopy 4.13 for the interpolation, with our own scripts for the force constants and sums", "known_error": "In our tests of r²SCAN on insulators without moments, the highest optical frequency at Γ, without any longitudinal shift, was typically 1.3% from the measured one (91 crystals) and the entropy at 298 K 1.2% (62), with nine in ten within about 6 and 4%, but one soft polar mode was 30% too low."}, "notes": ["The force constants are from frozen waves at 6 distinct wavevectors, on a superlattice that is at least 16 Å across.", "The LO–TO splitting is from Born charges and ε∞ found by perturbation theory with r²SCAN.", "The sums over the modes are given whether or not the crystal survives to each temperature, and leave out anharmonicity and thermal expansion.", "An instability between the calculated wavevectors could be missed, as could a weak one to a uniform strain.", "The Debye temperature is that of a Debye spectrum with the same mean frequency, and can lie far from the usual one, which rests on the sound waves.", "The dispersion's lines are in the reciprocal axes of the conventional cell, and run from Γ up to the wave that doubles the primitive cell. A point with * is interpolated, which is least sure for the lowest branches, and can make a real mode imaginary. At ζ = 0 the longitudinal modes have their shift for that direction.", "The values leave out spin–orbit coupling.", "The remaining notes are on the crystal's structure and ground state.", "In our tests on compounds of Rh, Ir, Pd, Pt or Au with oxygen or a halogen, the gap in r²SCAN was typically 30 to 50% narrower than HSE06's, which may itself be too wide.", "With spin–orbit coupling a gap in r²SCAN is usually too narrow, so it needn't be nearer the real one than the gap without."], "structure": {"cell": {"a": 8.116}, "sites": [["Ba", "8c", 0.25, 0.25, 0.25], ["Ir", "4a", 0, 0, 0], ["Ta", "4b", 0.5, 0.5, 0.5], ["O", "24e", 0.255, 0, 0]], "relaxed_in": "r²SCAN", "starting_structure": "a calculated one from the Alexandria database"}, "values": {"has_imaginary_modes": false, "highest_frequency_cm-1": 807, "optical_frequencies_at_gamma_cm-1": [123, 123, 123, 126, 126, 126, 150, 150, 150, 219, 219, 219, 316, 316, 316, 342, 342, 342, 380, 380, 380, 550, 550, 550, 711, 711, 807], "frequencies_at_zone_boundary_cm-1": {"L": [86, 86, 99, 103, 103, 124, 155, 155, 166, 166, 176, 184, 246, 254, 287, 287, 289, 289, 321, 321, 392, 392, 405, 428, 630, 630, 673, 673, 747, 790], "X": [92, 92, 97, 98, 98, 127, 127, 152, 157, 169, 184, 210, 210, 236, 236, 336, 338, 338, 345, 345, 345, 345, 412, 419, 551, 551, 552, 711, 753, 804]}, "dispersion_cm-1": {"(ζ, 0, 0)": {"ζ = 0": [0, 0, 0, 123, 123, 123, 126, 126, 142, 150, 150, 150, 219, 219, 229, 316, 316, 316, 342, 342, 380, 380, 380, 402, 550, 550, 711, 711, 712, 807], "ζ = 1/2": [58, 58, 111, 112, 112, 114, 125, 125, 160, 162, 191, 191, 195, 247, 247, 290, 290, 326, 339, 339, 382, 382, 400, 415, 550, 550, 664, 711, 742, 802], "ζ = 1": [92, 92, 97, 98, 98, 127, 127, 152, 157, 169, 184, 210, 210, 236, 236, 336, 338, 338, 345, 345, 345, 345, 412, 419, 551, 551, 552, 711, 753, 804]}, "(ζ, ζ, 0)": {"ζ = 0": [0, 0, 0, 123, 123, 123, 126, 126, 142, 150, 150, 150, 219, 219, 229, 316, 316, 316, 342, 342, 380, 380, 380, 402, 550, 550, 711, 711, 712, 807], "ζ = 1/2": [77, 79, 100, 106, 111, 127, 129, 155, 161, 170, 184, 194, 215, 255, 268, 284, 289, 320, 324, 344, 381, 382, 411, 423, 550, 630, 673, 681, 745, 796], "ζ = 1": [92, 92, 97, 98, 98, 127, 127, 152, 157, 169, 184, 210, 210, 236, 236, 336, 338, 338, 345, 345, 345, 345, 412, 419, 551, 551, 552, 711, 753, 804]}, "(ζ, ζ, ζ)": {"ζ = 0": [0, 0, 0, 123, 123, 123, 126, 126, 142, 150, 150, 150, 219, 219, 229, 316, 316, 316, 342, 342, 380, 380, 380, 402, 550, 550, 711, 711, 712, 807], "ζ = 1/4*": [57, 57, 96, 111, 116, 116, 137, 137, 141, 170, 170, 186, 219, 235, 235, 298, 312, 312, 334, 334, 386, 386, 390, 419, 579, 579, 700, 700, 715, 804], "ζ = 1/2": [86, 86, 99, 103, 103, 124, 155, 155, 166, 166, 176, 184, 246, 254, 287, 287, 289, 289, 321, 321, 392, 392, 405, 428, 630, 630, 673, 673, 747, 790]}}, "density_of_states": {"bin_width_cm-1": 50, "percent_of_modes": [0, 9, 16, 13, 7, 7, 13, 7, 6, 0, 0, 6, 3, 4, 3, 3, 2]}, "mean_frequency_cm-1": 317, "mean_frequency_by_element_cm-1": {"Ba": 115, "Ir": 186, "Ta": 186, "O": 428}, "debye_temperature_of_the_mean_frequency_K": 609, "widest_gap_cm-1": 122, "branch_groups": [{"branches": 24, "range_cm-1": [0, 428], "kinetic_energy_percent": {"O": 51, "Ba": 25, "Ta": 12, "Ir": 12}}, {"branches": 5, "range_cm-1": [550, 753], "kinetic_energy_percent": {"O": 97}}, {"branches": 1, "range_cm-1": [790, 807], "kinetic_energy_percent": {"O": 99}}], "zero_point_energy_meV_per_atom": 59.0, "vibrational_free_energy_meV_per_atom": {"50 K": 59, "100 K": 57, "200 K": 45, "298 K": 26, "600 K": -71, "1000 K": -257}, "vibrational_entropy_J_per_K_mol_atoms": {"50 K": 1.6, "100 K": 6.2, "200 K": 15.4, "298 K": 22.8, "600 K": 38.1, "1000 K": 50.3}, "isochoric_heat_capacity_J_per_K_mol_atoms": {"50 K": 3.9, "100 K": 9.8, "200 K": 16.7, "298 K": 20.0, "600 K": 23.4, "1000 K": 24.3}, "isochoric_specific_heat_at_298_K_J_per_g_K": 0.269, "mean_on_site_force_constant_N_per_m": {"Ba": 118, "Ir": 491, "Ta": 485, "O": 207}, "rms_displacement_along_one_axis_at_298_K_Å": {"Ba": 0.072, "Ir": 0.046, "Ta": 0.051, "O": 0.077}, "rms_displacement_along_one_axis_at_0_K_Å": {"Ba": 0.034, "Ir": 0.024, "Ta": 0.025, "O": 0.055}}, "ground_state": {"method": "r²SCAN", "program": "dft", "energy_above_hull_meV_per_atom": 16, "magnetic_order": "none"}, "notes_on_the_results": {"notes": ["The optical frequencies at Γ are without the shift of the longitudinal modes, which takes none above the highest.", "The zone's boundary is listed only where a wave doubles the cell. The softest mode there has 72% of its kinetic energy on Ba and 25% on Ta, and moves the atoms mostly across the wavevector. Ba moves furthest."]}, "run_times": {"this_property": ["r²SCAN single point (10 atoms, 256 k-points): 10 s on 4 vCPUs (AMD EPYC).", "r²SCAN single point, 24 runs: from 9 s (10 atoms, 256 k-points) to 51 s (40 atoms, 64 k-points) on 16 vCPUs (AMD EPYC), summing to 12 min.", "r²SCAN DFPT permittivity and Born charges with their ground state (10 atoms, 5×5×5 k-mesh, further k-points of its own for the field's response): 32 s on 4 vCPUs (AMD EPYC).", "phonopy, phonon spectrum and thermal properties from given force constants (10 atoms): 3 s on 4 vCPUs (AMD EPYC).", "phonopy, phonon density of states from given force constants (10 atoms): 3 s on 4 vCPUs (AMD EPYC).", "phonopy, phonon dispersion from given force constants (10 atoms): 2 s on 4 vCPUs (AMD EPYC).", "Together these used 3.1 vCPU-hours."]}}